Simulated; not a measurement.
{"formula": "MgBe13", "space_group": "Fm-3c", "property": "electric field gradients and quadrupole couplings", "method": {"name": "r²SCAN", "program": "dft", "known_error": "In our tests on 74 crystals, 83 quadrupole couplings of various elements lay typically 10% from the measured ones, and within 25% four times in five, though small ones can be far off."}, "notes": ["The gradients are for atoms at rest. Vzz is the tensor's principal value of largest size. A coupling is the size of eQVzz/h, for the isotope's tabulated quadrupole moment Q (Stone, IAEA, INDC(NDS)-0833, 2021). A site's number counts its element's sites in the structure's order."], "values": {"sites": {"Mg": {"Vzz_1e21_V_per_m2": 0.0}, "Be1": {"Vzz_1e21_V_per_m2": 0.0}, "Be2": {"Vzz_1e21_V_per_m2": -0.24, "asymmetry": 0.62, "Vzz_axis": "at 52° to its shortest bond (to Be)", "isotope": "9Be", "quadrupole_coupling_size_MHz": 0.307, "highest_NQR_line_MHz": 0.163}}}, "structure": {"cell": {"a": 10.084}, "sites": [["Mg", "8a", 0.25, 0.25, 0.25], ["Be", "8b", 0, 0, 0], ["Be", "96i", 0, 0.1126, 0.1777]], "relaxed_in": "r²SCAN", "starting_structure": "a calculated one from the Materials Project"}, "ground_state": {"method": "r²SCAN", "program": "dft", "energy_above_hull_meV_per_atom": 0, "magnetic_order": "none"}, "run_times": {"this_property": ["r²SCAN single point with electric field gradients (28 atoms, 432 k-points): 4 s on 16 vCPUs (AMD EPYC).", "r²SCAN single point with electric field gradients (28 atoms, 6×6×6 k-mesh): 4 s on 4 vCPUs (AMD EPYC).", "Together these used 80 vCPU-seconds."]}}